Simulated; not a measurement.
{"formula": "PbCuScSe3", "space_group": "Cmcm", "property": "refractive index and optical absorption", "method": {"name": "r²SCAN with spin–orbit coupling, by independent particles, with the shift that would give HSE06's gap without the coupling, and without excitons, local fields or phonons", "program": "dft", "known_error": "In our tests it missed 15 measured gaps of compounds of Tl, Pb or Bi by 0.4 eV on average, mostly too low, and eight refractive indices were 4% too high."}, "notes": ["Each transition is smeared by 0.1 eV, which limits how well an onset is placed.", "The remaining notes are on the crystal's structure and ground state.", "r²SCAN puts Cu's and Ag's filled d levels too high, so such a compound's gap is typically 0.6 to 1.1 eV too narrow, and can close.", "With spin–orbit coupling a gap in r²SCAN is usually too narrow, so it needn't be nearer the real one than the gap without."], "caution": "Some of these results are doubtful; see the notes after them.", "values": {"refractive_index_at_long_wavelengths": 3.37, "electronic_permittivity": 11.3, "refractive_index_at_589_nm": 4.53, "refractive_index_at_589_nm_by_polarisation": {"along a": 4.49, "along b": 4.46, "along c": 4.63}, "birefringence_at_long_wavelengths": 0.123, "birefringence_at_589_nm": 0.171, "abbe_number": null, "onset_of_direct_absorption_at_1_per_μm_eV": 1.84, "onset_above_band_gap_eV": 0.58, "onset_of_direct_absorption_at_10_per_μm_eV": 2.16, "direct_absorption_at_589_nm_per_μm": 6.8, "efficiency_of_an_ideal_solar_cell_0.5_μm_thick_by_direct_absorption_percent": 16.3}, "structure": {"cell": {"a": 3.948, "b": 13.455, "c": 10.164}, "sites": [["Pb", "4c", 0, 0.2434, 0.25], ["Cu", "4c", 0, 0.532, 0.25], ["Sc", "4a", 0, 0, 0], ["Se", "4c", 0, 0.9238, 0.25], ["Se", "8f", 0, 0.3647, 0.556]], "relaxed_in": "r²SCAN", "starting_structure": "a calculated one, made by putting other elements into a structure from the Materials Project or the Crystallography Open Database and relaxing it with the learned potential PET-OMat"}, "ground_state": {"method": "r²SCAN", "program": "dft", "energy_above_hull_meV_per_atom": 2, "magnetic_order": "none"}, "notes_on_the_results": {"notes": ["Every transition is moved up by 0.61 eV, which without the coupling would make the least direct gap 1.86 eV, as in HSE06. The coupling narrows r²SCAN's least direct gap by 0.08 eV, to 1.18 eV, which the shift makes 1.79 eV. It narrows r²SCAN's band gap by 0.27 eV, and the same change turns the 1.54 eV in HSE06 into 1.27 eV.", "Some polarisation reaches 1 per μm at 1.79 eV, and at 1.99 eV all of them do, a spread of 0.20 eV. By axis, it is first reached at 1.79 eV along a, 1.99 eV along b and 1.96 eV along c.", "Up to 9 eV, the mean ε₂, smoothed by 0.1 eV, has peaks of 17 at 3.2 eV and 13 at 4.5 eV.", "Light of 589 nm lies above the direct gap, so the index there is the real part of a complex one, which we haven't tested and which can change fast with the wavelength. The mean index rises by 0.1335 from 656 to 486 nm, for an Abbe number of 26.5, which doesn't count, since the crystal absorbs at or near those wavelengths.", "Sunlight (AM1.5G) offers 36.8 mA/cm² above the band gap of 1.27 eV, of which a film 500 nm thick on a mirror, with no reflection at its front, absorbs 18.5 by direct transitions. With only the radiative loss of a perfect absorber with that gap, a film's efficiency would be 16.3%. With so indirect a gap a real film also absorbs with a phonon's help, as silicon does, and could be far more efficient.", "Without the coupling, by the same functional and shift, absorption would reach 1 per μm at 1.98 eV, which is 0.44 eV above its band gap of 1.54 eV; the spread between polarisations would be 0.35 eV; at 589 nm the absorption would be 1.8 per μm and the index 3.90; a film's efficiency would be 17.2%."]}, "run_times": {"this_property": ["r²SCAN single point, 2 runs (12 atoms): 9 s (48 k-points) and 16 s (180 k-points) on 4 vCPUs (AMD EPYC).", "HSE06 single point with band energies (12 atoms, 81 k-points, bands at 7 k-points): 48 s on 16 vCPUs (Intel Xeon).", "r²SCAN+SOC single point with band energies (12 atoms, 48 k-points, with a search for the band edges over many further k-points): 11 s on 16 vCPUs (AMD EPYC).", "r²SCAN+SOC single point with independent-particle optics (12 atoms, 96 k-points, 2,592-point k-mesh for the optics, 306 bands): 19 min on 16 vCPUs (Intel Xeon).", "r²SCAN single point with independent-particle optics (12 atoms, 96 k-points, 2,592-point k-mesh for the optics, 153 bands): 98 s on 16 vCPUs (Intel Xeon).", "r²SCAN single point with independent-particle optics (12 atoms, 80 k-points, 40-point k-mesh for the optics, 153 bands, k·p interpolation between the k-points): 60 s on 4 vCPUs (AMD EPYC).", "Together these used 5.8 vCPU-hours."]}}